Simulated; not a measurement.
{"formula": "Sc4PSe3", "space_group": "Cmmm", "property": "electric field gradients and quadrupole couplings", "method": {"name": "r²SCAN", "program": "dft", "known_error": "In our tests on 74 crystals, 83 quadrupole couplings of various elements lay typically 10% from the measured ones, and within 25% four times in five, though small ones can be far off."}, "notes": ["The gradients are for atoms at rest. Vzz is the tensor's principal value of largest size. A coupling is the size of eQVzz/h, for the isotope's tabulated quadrupole moment Q (Stone, IAEA, INDC(NDS)-0833, 2021). A site's number counts its element's sites in the structure's order."], "caution": "Some of these results are doubtful; see the notes after them.", "structure": {"cell": {"a": 7.732, "b": 10.879, "c": 3.812}, "sites": [["Sc", "4g", 0.2721, 0, 0], ["Sc", "4j", 0, 0.2646, 0.5], ["P", "2c", 0.5, 0, 0.5], ["Se", "2d", 0, 0, 0.5], ["Se", "4e", 0.25, 0.25, 0]], "relaxed_in": "r²SCAN", "starting_structure": "a calculated one from the Open Quantum Materials Database"}, "values": {"sites": {"Sc1": {"Vzz_1e21_V_per_m2": 1.24, "asymmetry": 0.16, "Vzz_axis": "along b (towards a neighbouring Se)", "isotope": "45Sc", "quadrupole_coupling_size_MHz": 6.6, "highest_NQR_line_MHz": 1.41}, "Sc2": {"Vzz_1e21_V_per_m2": -1.39, "asymmetry": 0.12, "Vzz_axis": "along b (towards a neighbouring P)", "isotope": "45Sc", "quadrupole_coupling_size_MHz": 7.42, "highest_NQR_line_MHz": 1.59}, "P": {"Vzz_1e21_V_per_m2": -0.27, "asymmetry": 0.88}, "Se1": {"Vzz_1e21_V_per_m2": -1.59, "asymmetry": 0.2}, "Se2": {"Vzz_1e21_V_per_m2": -1.21, "asymmetry": 0.89}}}, "ground_state": {"method": "r²SCAN", "program": "dft", "energy_above_hull_meV_per_atom": 7, "magnetic_order": "none"}, "notes_on_the_results": {"notes": ["At P, Se1 and Se2, a coarser mesh of k-points may change the gradient by up to a quarter, or by 0.04 × 10²¹ V/m² where it is small.", "Where the asymmetry is near 1, Vzz's sign and axis say little."]}, "run_times": {"this_property": ["r²SCAN single point with electric field gradients, 2 runs (8 atoms): 11 s (1,152 k-points) and 20 s (2,592 k-points) on 16 vCPUs (AMD EPYC)."]}}